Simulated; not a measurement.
{"formula": "Tl4Pa3NpO12", "space_group": "Im-3m", "property": "refractive index and optical absorption", "method": {"name": "r²SCAN by independent particles, moved to HSE06's gap, without excitons, local fields, phonons or spin–orbit coupling", "program": "dft", "known_error": "We have no test on magnets, and in our tests on 54 other crystals with direct gaps over 1.2 eV, it missed the refractive index measured below the gap by 3% on average."}, "notes": ["Spin–orbit coupling, which is left out, splits a partly filled f shell, and may change the gap and this spectrum markedly.", "The onsets share the error of HSE06's gap. We have no test on such magnets, and in our tests on four magnetic dioxides of actinides HSE06 missed the measured gap by 0.3 eV on average.", "The remaining notes are on the crystal's structure and ground state.", "Few compounds of Pa have been made, so a missing competing phase is likelier than usual.", "A partly filled 5f shell has several states in r²SCAN, and a calculation can end in one that is up to 0.1 eV per atom above the lowest, with another gap and another ranking of the magnetic orders.", "The ground state's moments on neptunium are the spins alone, without the orbital moments that spin–orbit coupling brings. The real moments on neptunium, and their order, may be quite different, or they may vanish.", "r²SCAN puts the filled 5f levels of neptunium too high and the empty ones too low, so the real gap may be much wider than r²SCAN's, as it was by 1.5 to 2 eV in our tests of three dioxides.", "With spin–orbit coupling a gap in r²SCAN is usually too narrow, so it needn't be nearer the real one than the gap without.", "r²SCAN can choose the wrong magnetic order, or give one to a crystal that really has none."], "caution": "Some of these results are doubtful; see the notes after them.", "structure": {"cell": {"a": 8.725}, "sites": [["Tl", "8c", 0.25, 0.25, 0.25], ["Pa", "6b", 0, 0.5, 0.5], ["Np", "2a", 0, 0, 0], ["O", "12d", 0.25, 0, 0.5], ["O", "12e", 0.2479, 0, 0]], "relaxed_in": "r²SCAN", "starting_structure": "a calculated one from the Alexandria database"}, "values": {"refractive_index_at_long_wavelengths": 2.19, "electronic_permittivity": 4.81, "refractive_index_at_589_nm": 2.25, "abbe_number": 31, "onset_of_direct_absorption_at_1_per_μm_eV": 4.41, "onset_above_band_gap_eV": 1.24, "onset_of_direct_absorption_at_10_per_μm_eV": 5.27, "direct_absorption_at_589_nm_per_μm": 0, "efficiency_of_an_ideal_solar_cell_0.5_μm_thick_by_direct_absorption_percent": 0.1}, "ground_state": {"method": "r²SCAN", "program": "dft", "energy_above_hull_meV_per_atom": 15, "magnetic_order": "antiferromagnetic"}, "notes_on_the_results": {"notes": ["Every transition is moved up by 2.07 eV, which makes the least direct gap 3.24 eV, as in HSE06. The band gap in HSE06 is 3.17 eV, and without phonons nothing is absorbed between the two. The calculated cell, of 40 atoms, is nearly 8 copies of a smaller one, whose bands it folds together, so the least direct gap here may be an indirect gap of that smaller cell.", "The transition across r²SCAN's least direct gap is forbidden or nearly so: its Kane energy 2|p|²/m is under 0.01 eV. The first transition at that point whose mean Kane energy is 1 eV or more lies 2.72 eV higher.", "Direct absorption that is under 1 per μm, but can still matter in a thick piece, begins at the least direct gap of 3.24 eV.", "Some polarisation reaches 1 per μm at 4.38 eV, and at 4.48 eV all of them do, a spread of 0.10 eV.", "Up to 10 eV, the mean ε₂, smoothed by 0.1 eV, has a peak of 10 at 8.4 eV.", "Sunlight (AM1.5G) offers 1.1 mA/cm² above the band gap of 3.17 eV, of which a film 500 nm thick on a mirror, with no reflection at its front, absorbs 0.0 by direct transitions. With only the radiative loss of a perfect absorber with that gap, a film's efficiency would be 0.1%. That is as uncertain as the absorption near the edge.", "The shift exceeds the gap that it corrects, so the strength of the absorption near the edge is uncertain. Where that absorption is strong, the index is uncertain too, even at long wavelengths. In a magnet one shift for all transitions is crude, and those within an ion's own shell, which colour many such crystals, are missing. Its magnetic order, with its orbitals, has less symmetry than the given structure, and so adds to any difference between polarisations. Domains, or warmth, would average that part out. With Tl, Pa and Np, spin–orbit coupling could lower the edge by anything from almost nothing to about 1.2 eV, and no value from this spectrum is corrected for that. If p, d or f levels of Tl, Pa and Np form a band edge, spin–orbit coupling mixes them, which can brighten a weak or forbidden transition, though not one that parity forbids, and can shrink the spread between polarisations. r²SCAN misplaces the f levels of Pa and Np, so the transitions from or to them are unreliable.", "The order of its spins splits polarisations that the given structure makes alike, so the spread of the onsets is unsure, and the birefringence may owe something to that order.", "The remaining notes are on the crystal's structure and ground state.", "In its magnetic order, a distortion strains the crystal by up to 0.3% and shifts atoms by up to 0.07 Å, which is averaged out in the structure that is given.", "The ground state's band edges weren't searched for again with spin–orbit coupling, so its gap with that may be too wide."]}, "run_times": {"this_property": ["HSE06 single point with band energies, 2 runs (40 atoms, 16 k-points, bands at 4 k-points, spin-polarised): 13 to 28 min each on 32 vCPUs (Intel Xeon).", "PBEsol+U single point, 2 runs (40 atoms, 4 k-points, spin-polarised): 64 to 76 s each on 4 vCPUs (Intel Xeon).", "PBEsol+U search for the lowest filling of the orbitals (40 atoms, 4 k-points, spin-polarised, light settings): 14 min on 4 vCPUs (Intel Xeon).", "HSE06 single point with band energies, with its SCF unconverged (40 atoms, 16 k-points, bands at 4 k-points, spin-polarised): 10 min on 32 vCPUs (Intel Xeon).", "r²SCAN single point with independent-particle optics, 2 runs (40 atoms, 75 k-points, spin-polarised): 2.5 min (1 k-point for the optics, 149 empty bands) and 48 min (230 empty bands, k·p interpolation between the k-points) on 16 vCPUs (Intel Xeon).", "Together these used 42 vCPU-hours."]}}